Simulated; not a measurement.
{"formula": "NaLiGa2Cl8", "space_group": "I-4m2", "property": "effective masses", "method": {"name": "r²SCAN+rVV10 without spin–orbit coupling or phonons, as the bare bands' conductivity masses, averaged over each edge's carriers at 300 K", "program": "The DFT code and BoltzTraP2 26.3.1", "known_error": "We have no test on bands as narrow as its holes', whose masses depend strongly on the functional, and whose real carriers often hop as small polarons, while in our tests the electrons' masses of 12 semiconductors were 8% off HSE06's."}, "notes": ["A carrier's mass is the harmonic mean over directions.", "The distance to the next band is the least at one k-point, among the states within 0.1 eV of the edge.", "Coordinates of k are in the reciprocal axes of the conventional cell.", "The remaining notes are on the crystal's structure and ground state.", "The gap of a halide in r²SCAN+rVV10 is typically 25 to 35% too narrow, by our tests."], "caution": "The crystal's structure or ground state is in some doubt; see the notes after the results.", "structure": {"cell": {"a": 8.838, "c": 7.773}, "sites": [["Na", "2a", 0, 0, 0], ["Li", "2c", 0, 0.5, 0.25], ["Ga", "2b", 0, 0, 0.5], ["Ga", "2d", 0, 0.5, 0.75], ["Cl", "8i", 0.1947, 0, 0.6729], ["Cl", "8i", 0.3093, 0, 0.0732]], "relaxed_in": "r²SCAN+rVV10", "starting_structure": "a calculated one from the Alexandria database"}, "values": {"electron_mass_mₑ": 0.53, "electron_masses_by_direction_mₑ": {"in the ab plane": 0.64, "along c": 0.39}, "electron_density_of_states_mass_mₑ": 0.53, "effective_density_of_conduction_states_at_300_K_per_cm3": 9.6e+18, "conduction_bottom_at": "Γ", "distance_to_the_next_conduction_band_eV": 0.72, "hole_mass_mₑ": 4.4, "hole_masses_by_direction_mₑ": {"in the ab plane": 4.8, "along c": 3.8}, "hole_density_of_states_mass_mₑ": 11, "effective_density_of_valence_states_at_300_K_per_cm3": 9.7e+20, "valence_top_at": "zone-boundary point k = (0.5, 0, 0.5)", "distance_to_the_next_valence_band_eV": 0.0}, "ground_state": {"method": "r²SCAN+rVV10", "program": "dft", "energy_above_hull_meV_per_atom": 60, "magnetic_order": "none"}, "notes_on_the_results": {"notes": ["The remaining notes are on the crystal's structure and ground state.", "The crystal's relaxation moved far from the starting structure.", "The crystal's strongest bonds, judged by their lengths, formed chains before its relaxation, and now form a three-dimensional network."]}, "run_times": {"this_property": ["r²SCAN+rVV10 single point with band energies (12 atoms, 3×3×3 k-mesh, bands at 27 k-points): 17 s on 4 vCPUs (Intel Xeon).", "r²SCAN+rVV10 single point with band energies, 4 runs (12 atoms, 3×3×3 k-mesh): from 8 s (bands at 151 k-points) to 28 s (bands at 320 k-points) on 16 vCPUs, summing to 68 s.", "BoltzTraP2, band interpolation and Boltzmann transport (12 atoms, 9 bands, 313 irreducible k-points): 5 s on 4 vCPUs (AMD EPYC).", "Together these used 20 vCPU-minutes."]}}